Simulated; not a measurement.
{"formula": "YNi2Al3", "space_group": "P6/mmm", "property": "surface energy and work function", "of": {"face": "(1 0 -1 0)", "termination": "half a plane of Al, with Ni at 1.07 Å beneath it as cut"}, "method": {"name": "r²SCAN on a slab", "program": "dft", "known_error": "In our r²SCAN tests, work functions were 0.2 eV too low on average and up to 0.7 (37 faces of 16 crystals), and five elements' mean surface energies within 21% of measurement; compounds' are untested."}, "notes": ["The slab has no spin, so any moment that Ni would take up at the face is left out.", "The surface stress is rough: in our test on one face of a metal, it went from 0.8 to 1.9 N/m with the mesh and the thickness.", "The cut leaves half of one plane on each side, and a face that ends in a whole plane can have very different values.", "The cut breaks 22.0 Y–Al (3.17 to 3.29 Å), 11.0 Al–Al (2.72 Å), 11.0 Ni–Al (2.49 Å) and 11.0 Y–Ni (3.12 Å) bonds per nm², for the two new faces together.", "The slab is bare and stoichiometric. A learned potential (PET-OMat) chose its cut and starting positions, from which r²SCAN relaxed it. A reconstruction may have been missed, and no other thickness was tried."], "structure": {"cell": {"a": 8.975, "c": 4.047}, "sites": [["Y", "1a", 0, 0, 0], ["Y", "2d", "1/3", "2/3", 0.5], ["Ni", "6l", 0.1809, 0.3618, 0], ["Al", "3f", 0.5, 0, 0], ["Al", "6k", 0.2971, 0, 0.5]], "relaxed_in": "r²SCAN", "starting_structure": "a calculated one from the Materials Project", "slab": {"atoms": 72, "thickness_A": 15.5, "surface_cell": {"a": 8.09, "b": 8.97, "gamma": 90.0}}}, "values": {"surface_energy_J_per_m2": 1.77, "work_function_eV": 4.3, "tensile_surface_stress_averaged_over_directions_N_per_m": 1.2, "outer_atoms_move_out_from_slab_middle_A": {"Al": -0.12}}, "ground_state": {"method": "r²SCAN", "program": "dft", "energy_above_hull_meV_per_atom": 0, "magnetic_order": "none"}, "notes_on_the_results": {"notes": ["Another cut of this face gives 1.75 J/m², as the mean of its two sides."]}, "run_times": {"this_property": ["The learned potential PET-OMat, first guess at the structure, which DFT may not use (18 atoms): 10 s on 4 vCPUs (AMD EPYC).", "The learned potential PET-OMat, screening and relaxations of candidate slabs, 4 runs (at most 112 atoms): from 28 s (1 face) to 2.6 min (9 faces) on 16 vCPUs, summing to 6.3 min.", "r²SCAN relaxation in a fixed cell, 5 runs (cell with vacuum): from 26 s (54 atoms, 25 k-points, 5 steps) to 2.5 min (108 atoms, 15 k-points, 5 steps) on 16 vCPUs (AMD EPYC), summing to 6.0 min.", "r²SCAN single point, 10 runs: from 12 s (18 atoms, 833 k-points) to 3.6 min (108 atoms, 28 k-points, cell with vacuum) on 16 vCPUs (AMD EPYC), summing to 12 min.", "Together these used 6.4 vCPU-hours.", "These runs were for 5 cuts of its faces together."]}}